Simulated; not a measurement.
{"formula": "Sr4Cu2O7", "space_group": "P2_1/c", "property": "point defect", "of": {"defect": "Y on Sr's site", "site": ["Sr", "4e", 0.2876, 0.2247, 0.2051]}, "method": {"name": "r²SCAN supercell at one k-point, searched from several starting structures in PBEsol, corrected for its size, and set against HSE06's band edges", "program": "VASP 6.6.1, with our DFT code for the band edges and the permittivity, and pydefect 0.10.1 for the correction"}, "notes": ["Charges from +1 to −1 were calculated, in a supercell of 104 atoms whose images lie 10.9 Å apart. There, at one mean-value k-point, away from Γ, VASP relaxed eleven defect structures with PBEsol, and then, with r²SCAN, the best at each charge that the defect held. A relaxation stops, often at its first step in the second functional, once it is predicted to gain under 4 meV more in the first or 8 meV in the second, and that gain is counted. One that runs out of steps may have up to 50 meV left. The size correction (after Kumagai and Oba) uses a static permittivity of 11.6 to 16.5 by axis. Of two sites it is on the one that is lowest at a charge of +1, by 0.00 eV in PBEsol. Its other charges were started only there, and on another site its levels may differ.", "The remaining notes are on the crystal's structure and ground state.", "In our tests on oxides and fluorides of Cu or Ag that is beyond divalent, the gap in r²SCAN was typically 45 to 65% narrower than HSE06's, which may itself be too wide."], "caution": "Some of these results are doubtful; see the notes after them.", "structure": {"cell": {"a": 6.711, "b": 5.449, "c": 10.74, "beta": 113.7}, "sites": [["Sr", "4e", 0.2876, 0.2247, 0.2051], ["Sr", "4e", 0.2876, 0.7339, 0.4397], ["Cu", "4e", 0.0006, 0.2437, 0.3831], ["O", "2a", 0, 0, 0], ["O", "4e", 0.0007, 0.5066, 0.7749], ["O", "4e", 0.3081, 0.7277, 0.1892], ["O", "4e", 0.3092, 0.2361, 0.4646]], "relaxed_in": "r²SCAN", "starting_structure": "a calculated one from the Materials Project"}, "values": {"host_band_gap_eV": 2.17, "stable_charges": [1, 0], "further_charges_may_be_stable": true, "transition_levels": [{"charges": "+1/0", "above_valence_band_eV": null, "below_conduction_band_eV": null}], "formation_energy_with_fermi_level_at_valence_band_top_eV": {"+1": -0.96, "0": null}, "formation_energy_with_fermi_level_in_mid_gap_eV": 0.12, "growth_for_these_energies": {"chemical_potentials_from_elements_at_0_K_eV": {"Y": -8.53, "Sr": -5.33}, "in_equilibrium_with": ["solid SrCu₂O₄ (structure by analogy)", "solid Sr₂CuO₃ from the Materials Project", "solid Y₂O₃ from the Materials Project"]}}, "ground_state": {"method": "r²SCAN", "program": "our DFT code", "energy_above_hull_meV_per_atom": 0, "magnetic_order": "none"}, "notes_on_the_results": {"notes": ["Aligned by the mean electrostatic potential, HSE06's valence-band top lies 0.77 eV below r²SCAN's, and its conduction-band bottom 0.35 eV above r²SCAN's, whose gap is 1.05 eV with the supercell's settings. Unless it is said below, a deep level stays put while those edges move, so its depth changes by that edge's shift.", "The level (+1/0) isn't settled: at a charge of 0, the search for a trapped electron found only one that has at most a quarter of its orbital on any one atom, and whose depth this method can't give. Such a carrier can still be a small polaron that one atom shares with its neighbours. By r²SCAN or r²SCAN+rVV10, with the self-interaction taken out, most that we examined had over two thirds of their orbital on seven atoms. It isn't known whether the defect can turn negative.", "At a charge of +1, it has 8 O at 2.33 to 2.62 Å, where Sr had 8 O at 2.48 to 2.75 Å.", "By these energies the crystal can't form from O₂ at 1000 K and 1 bar (−1.10 eV for O), so the growth that needs the least of that gas is taken, whether or not it is the best.", "At a charge of −1 the extra electrons spread widely from each of the search's usual starting structures that settled in PBEsol, whose conduction band lies too low. So four distorted starting structures were relaxed again at a k-point where that band lies 0.08 eV higher. None gave a settled structure with those electrons localised in the gap. A DX centre isn't ruled out.", "These further numbers aren't settled. At a charge of 0 the search for a trapped electron found one that is bound by 0.41 eV, but only 25% of it lies on its leading atom. The distortion that traps the electron costs 0.29 eV, so that its light would peak at 1.48 eV.", "These numbers aren't settled, and are only for information. With the Fermi level at the valence-band top, the formation energy came out at 1.04 eV or less at a charge of 0. A bound isn't a run's energy, but that of the next charge with a weakly bound carrier added.", "With the Fermi level less than 0.96 eV above the valence-band top its energy is below zero, so it would form until it had pushed the Fermi level back.", "Only the nearest neighbours are listed, so longer bonds may be left out. Where Y has a partly filled d shell, its levels are less sure, since r²SCAN misplaces such a shell."], "on_the_method": {"known_error": "Twenty donors' levels were 0.15 eV from measured ones on average, but the seven deeper than 0.1 eV were 0.4 off and the worst 1.4; formation energies were 0.5 eV off for Schottky and Frenkel pairs, nearly all in halides, and a like calculation of neutral oxygen vacancies was 0.8 eV off."}}, "run_times": {"this_property": ["Our DFT code, r²SCAN single point (26 atoms, 36 k-points): 17 s on 4 vCPUs (AMD EPYC).", "Our DFT code, HSE06 single point with band energies (26 atoms, 50 k-points, bands at 5 k-points): 6.5 min on 16 vCPUs (AMD EPYC).", "Our DFT code, r²SCAN single point with band energies (26 atoms, 64 k-points, bands at 4 k-points): 11 s on 16 vCPUs (Intel Xeon).", "Our DFT code, r²SCAN DFPT Γ-point phonons, permittivity and Born charges with their ground state (26 atoms, 72 k-points, further k-points of its own for the field's response): 2.9 min on 16 vCPUs (AMD EPYC).", "pydefect, finite-size charge corrections, 16 runs: 2 to 5 s each on 4 vCPUs (AMD EPYC), summing to 42 s.", "Its runs, timed or not, include those on the perfect crystal, and any on an element, but not those behind its hull of competing phases."]}}